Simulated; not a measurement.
{"formula": "K3NaZn2Sn2", "space_group": "Pm", "property": "orbital make-up of the electronic states", "method": {"name": "r²SCAN, with Löwdin's projections of the states", "program": "our DFT code", "known_error": "In our tests on 61 crystals, our DFT code and VASP agreed within 0.05 eV on a centre and 1 point on a share nine times in ten, but another choice of orbitals often changes a share by 10 to 60% of itself, and typically moves a centre by 0.1 eV, or by 0.3 for an early metal's d and 0.7 for a metal's p."}, "notes": ["Our DFT code projects the states on free atoms' orbitals, made orthogonal by Löwdin's method, and our own script averages over energy, so counts and shares are approximate.", "A shell's centre is the mean energy of the middle 80% of its filled states, over all its element's atoms, and its marks are the means around their 10% and 90% points. Its count includes its share of the bonds, so a formally empty shell has one too.", "In our tests against measurement (in arXiv:1505.05245 and arXiv:2007.11150), r²SCAN put the d states of Zn and Cd 1.6 to 3.2 eV too high.", "Energies are from the valence-band top, and states are counted down to −17 eV. A shell may have gaps between its marks, so its centre is a mean and needn't be a level. Weight in a distant band can pull a mark far out, and the centre too.", "The shares of the highest filled and the lowest empty state are means over any states that are degenerate with them. Those within 0.3 eV can differ, since a flatter band nearby can outweigh that state.", "These states are calculated without spin–orbit coupling, which would split Sn 5p."], "caution": "Some of these results are doubtful; see the notes after them.", "values": {"filled_shells": {"K 3p": {"electrons_per_atom": 6.0, "centre_eV": -15.22, "lower_mark_eV": -15.4, "upper_mark_eV": -15.0}, "Zn 3d": {"electrons_per_atom": 10.0, "centre_eV": -7.27, "lower_mark_eV": -7.6, "upper_mark_eV": -7.0}, "Sn 5s": {"electrons_per_atom": 1.7, "centre_eV": -6.64, "lower_mark_eV": -8.3, "upper_mark_eV": -3.3}, "Sn 5p": {"electrons_per_atom": 4.0, "centre_eV": -1.29, "lower_mark_eV": -3.5, "upper_mark_eV": -0.4}}, "shares_within_0.3_eV_of_the_valence_band_top_percent": {"Sn 5p": 84, "Zn 3d": 1, "the rest": 15}, "shares_within_0.3_eV_of_the_conduction_band_bottom_percent": {"Sn 5p": 17, "Sn 5s": 1, "the rest": 82}, "shares_of_the_highest_filled_state_percent": {"Sn 5p": 88, "Zn 3d": 1, "Sn 5s": 1, "the rest": 11}, "shares_of_the_lowest_empty_state_percent": {"Sn 5p": 21, "Sn 5s": 1, "the rest": 78}}, "structure": {"cell": {"a": 6.477, "b": 6.103, "c": 6.967, "beta": 104.71}, "sites": [["K", "1a", 0, 0, 0], ["K", "1a", 0.3664, 0, 0.6759], ["K", "1b", 0.0906, 0.5, 0.3643], ["Na", "1b", 0.7366, 0.5, 0.6912], ["Zn", "2c", 0.5476, 0.2452, 0.1957], ["Sn", "1a", 0.8012, 0, 0.454], ["Sn", "1b", 0.325, 0.5, 0.9241]], "relaxed_in": "r²SCAN", "starting_structure": "a calculated one from the Open Quantum Materials Database"}, "ground_state": {"method": "r²SCAN", "program": "our DFT code", "energy_above_hull_meV_per_atom": 21, "magnetic_order": "none"}, "notes_on_the_results": {"notes": ["The highest energy at which K 3p holds most of the states is −14.97 eV, and the next band begins 6.40 eV above that.", "The rest of the states lies in shells that aren't named, such as most elements' outer s, or in no orbital, as between the atoms. At the conduction-band bottom it is so large that the named shells are a poor description. Most metals' empty p shells aren't projected on, so their neighbours' counts and shares take in part of that weight.", "The remaining notes are on the crystal's structure and ground state.", "In r²SCAN, a gap as narrow as this crystal's is often half the real one, or less."]}, "run_times": {"this_property": ["Our DFT code, r²SCAN single point with density of states (8 atoms, 5×5×5 k-mesh, 9×9×9 k-mesh for the density of states): 57 s on 16 vCPUs (Intel Xeon)."]}}